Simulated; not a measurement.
{"material": "CuZn(110) on TiSi₂(001) (C54 structure)", "family": "metal films on silicides and a germanide", "design": {"metal": "CuZn(110)", "substrate": "TiSi2(001)"}, "interface": "CuZn(110) on TiSi₂(001) (C54 structure)", "metal_structure": "caesium chloride", "model": "A clean film on a clean face, at 0 K. It is strained to a common cell with at least six of its atoms to a layer, and never to a smaller one or a multiple of that, even where the two lattices match, so it usually meets the face at many different sites. The work of adhesion is the work to part them, or twice the metal's surface energy if that is less. The contact angle follows from it by the Young–Dupré equation.", "method": "r²SCAN+rVV10 with PAW at 450 eV, in the DFT code. The learned potential PET-MAD searched for the face's reconstruction and the film's placing, and DFT relaxed the lowest that it found, with the ceramic's lower half held and the film's outer layers rigid. There is no dipole correction. Each material's crystal and surface energy, and an insulator's band edges, were calculated once beforehand, and aren't among this design's timed runs.", "check_against_measurements": {"summary": "No measurement of wetting was found for these crystals, so the values are unchecked. On insulating oxides and halides, the same method's changes were 0.73 J/m² off, against 0.84 for predicting none.", "properties": {}}, "warnings": ["The film is perfectly ordered, and none of its elements is let gather at a face. Its contact angle is only formal."], "work_of_adhesion_J_per_m2": 2.82, "work_to_part_J_per_m2": 2.82, "work_to_part_before_sides_relax_J_per_m2": 3.37, "work_to_part_by_PET_MAD_J_per_m2": 2.37, "given_back_as_sides_relax_J_per_m2": {"film": 0.51, "ceramic": 0.04}, "contact_angle_degrees": 42, "metal_surface_energy_J_per_m2": 1.61, "ceramic_surface_energy_mean_of_both_faces_J_per_m2": 2.26, "first_layer_above_highest_ceramic_atom_angstrom": 2.11, "first_layer_to_nearest_ceramic_atom": {"Cu–Si": {"least_angstrom": 2.28, "mean_angstrom": 2.32, "film_atoms": 8, "film_atoms_near_the_least": 8, "near_means_within_angstrom": 0.35}, "Cu–Ti": {"least_angstrom": 2.87, "mean_angstrom": 2.94, "film_atoms": 8, "film_atoms_near_the_least": 8, "near_means_within_angstrom": 0.35}, "Zn–Si": {"least_angstrom": 2.62, "mean_angstrom": 3.02, "film_atoms": 8, "film_atoms_near_the_least": 5, "near_means_within_angstrom": 0.35}, "Zn–Ti": {"least_angstrom": 2.58, "mean_angstrom": 2.82, "film_atoms": 8, "film_atoms_near_the_least": 5, "near_means_within_angstrom": 0.35}}, "in_the_top_angstrom_of_a_cell_of_the_bare_face": "1 Ti and 2 Si", "area_angstrom2": 97.9, "film_principal_strains": [0.0215, 0.0032], "angle_as_laid_between_film_shortest_in_plane_bond_and_face_shortest_repeat_degrees": 5.8, "k_mesh": [3, 2, 1], "crystals": ["TiSi₂ is indexed in Fddd, with a = 4.771 Å, b = 8.210 Å, c = 8.514 Å, as DFT relaxed it. It started from the Crystallography Open Database's entry 1532210, which PET-MAD relaxed first.", "CuZn is indexed in Pm-3m, with a = 2.906 Å, as DFT relaxed it. It started from the Crystallography Open Database's entry 9008814, which PET-MAD relaxed first."], "structure_relaxed_by_PET_MAD": {"cell_angstrom": [[0.046, 8.25, 0.0], [-11.846, 4.125, 0.0], [0.0, 0.0, 25.805]], "elements": ["Si", "Si", "Si", "Si", "Si", "Si", "Si", "Si", "Si", "Si", "Ti", "Ti", "Ti", "Ti", "Ti", "Ti", "Ti", "Ti", "Ti", "Ti", "Si", "Si", "Si", "Si", "Si", "Si", "Si", "Si", "Si", "Si", "Ti", "Ti", "Ti", "Ti", "Ti", "Si", "Si", "Si", "Si", "Si", "Si", "Si", "Si", "Si", "Si", "Ti", "Ti", "Ti", "Ti", "Ti", "Si", "Si", "Si", "Si", "Si", "Si", "Si", "Si", "Si", "Si", "Zn", "Zn", "Zn", "Zn", "Zn", "Zn", "Zn", "Zn", "Cu", "Cu", "Cu", "Cu", "Cu", "Cu", "Cu", "Cu", "Zn", "Zn", "Zn", "Zn", "Zn", "Zn", "Zn", "Zn", "Cu", "Cu", "Cu", "Cu", "Cu", "Cu", "Cu", "Cu", "Zn", "Zn", "Zn", "Zn", "Zn", "Zn", "Zn", "Zn", "Cu", "Cu", "Cu", "Cu", "Cu", "Cu", "Cu", "Cu", "Zn", "Zn", "Zn", "Zn", "Zn", "Zn", "Zn", "Zn", "Cu", "Cu", "Cu", "Cu", "Cu", "Cu", "Cu", "Cu"], "positions_angstrom": [[-5.88, 4.732, 5.513], [-8.231, 8.857, 5.513], [-10.628, 4.732, 5.513], [-1.132, 4.732, 5.513], [-3.483, 8.857, 5.513], [-5.922, 7.643, 5.513], [-8.319, 3.518, 5.513], [-10.67, 7.643, 5.513], [-1.174, 7.643, 5.513], [-3.571, 3.518, 5.513], [-8.274, 6.187, 5.5], [-10.625, 10.312, 5.5], [-1.176, 2.062, 5.5], [-3.527, 6.187, 5.5], [-5.878, 10.312, 5.5], [-5.9, 6.187, 7.63], [-8.251, 10.312, 7.63], [-10.648, 6.187, 7.63], [-1.152, 6.187, 7.63], [-3.549, 2.062, 7.63], [-8.295, 7.579, 7.63], [-10.646, 11.704, 7.63], [-1.196, 3.454, 7.63], [-3.547, 7.579, 7.63], [-5.944, 3.454, 7.63], [-3.505, 4.796, 7.63], [-5.856, 8.92, 7.63], [-8.253, 4.796, 7.63], [-10.604, 8.92, 7.63], [-1.154, 0.671, 7.63], [-4.725, 4.123, 9.74], [-7.067, 8.243, 9.789], [-9.471, 4.121, 9.792], [0.019, 4.122, 9.79], [-2.324, 8.244, 9.739], [-4.678, 6.851, 9.755], [-7.075, 2.752, 9.774], [-9.422, 6.869, 9.788], [-11.772, 10.999, 9.774], [-2.319, 2.72, 9.755], [-7.128, 5.493, 9.772], [-9.475, 9.621, 9.784], [-0.021, 1.365, 9.77], [-2.37, 5.512, 9.75], [-4.731, 9.644, 9.749], [-4.747, 8.246, 11.856], [-7.08, 4.118, 11.928], [-9.452, 8.246, 11.937], [0.027, 8.248, 11.926], [-2.303, 4.121, 11.858], [-4.572, 5.492, 11.868], [-7.003, 9.692, 11.887], [-9.481, 5.55, 11.901], [-0.065, 5.575, 11.89], [-2.506, 1.358, 11.873], [-6.973, 6.789, 11.893], [-9.42, 10.938, 11.898], [-11.913, 6.79, 11.89], [-2.483, 6.865, 11.855], [-4.577, 2.747, 11.86], [-3.274, 8.229, 14.094], [-3.74, 12.329, 14.092], [-6.568, 12.373, 14.493], [-6.781, 8.238, 14.137], [-9.427, 12.373, 14.212], [-9.406, 16.489, 14.526], [-12.291, 12.393, 14.489], [-12.078, 16.502, 14.134], [-1.598, 10.38, 13.89], [-1.547, 6.172, 13.85], [-5.402, 14.471, 13.885], [-5.478, 10.267, 13.839], [-8.097, 14.406, 13.839], [-8.126, 10.326, 13.86], [-10.736, 14.412, 13.859], [-10.746, 10.335, 13.845], [-3.51, 10.288, 15.937], [-3.478, 14.413, 15.915], [-6.474, 14.413, 16.17], [-6.48, 10.306, 16.16], [-9.411, 14.446, 16.143], [-9.446, 10.275, 16.146], [-12.366, 14.412, 16.173], [-12.392, 10.305, 16.161], [-2.111, 8.222, 16.289], [-2.024, 12.346, 16.027], [-4.895, 12.361, 16.289], [-4.989, 8.222, 16.026], [-8.036, 12.351, 16.36], [-7.896, 8.243, 16.365], [-10.819, 12.36, 16.358], [-10.959, 16.48, 16.364], [-3.516, 8.24, 18.25], [-3.493, 12.364, 18.25], [-6.461, 12.364, 18.25], [-6.484, 8.24, 18.25], [-9.428, 12.364, 18.25], [-9.405, 16.489, 18.25], [-12.395, 12.364, 18.25], [-12.372, 16.489, 18.25], [-2.021, 10.302, 18.25], [-2.044, 6.177, 18.25], [-4.966, 14.427, 18.25], [-4.988, 10.302, 18.25], [-7.933, 14.427, 18.25], [-7.956, 10.302, 18.25], [-10.9, 14.427, 18.25], [-10.923, 10.302, 18.25], [-3.505, 10.302, 20.305], [-3.482, 14.427, 20.305], [-6.449, 14.427, 20.305], [-6.472, 10.302, 20.305], [-9.417, 14.427, 20.305], [-9.44, 10.302, 20.305], [-12.384, 14.427, 20.305], [-12.407, 10.302, 20.305], [-2.033, 8.24, 20.305], [-2.01, 12.364, 20.305], [-4.977, 12.364, 20.305], [-5.0, 8.24, 20.305], [-7.944, 12.364, 20.305], [-7.967, 8.24, 20.305], [-10.912, 12.364, 20.305], [-10.889, 16.489, 20.305]]}, "structure_relaxed_by_DFT": {"cell_angstrom": [[0.046, 8.25, 0.0], [-11.846, 4.125, 0.0], [0.0, 0.0, 25.805]], "elements": ["Si", "Si", "Si", "Si", "Si", "Si", "Si", "Si", "Si", "Si", "Ti", "Ti", "Ti", "Ti", "Ti", "Ti", "Ti", "Ti", "Ti", "Ti", "Si", "Si", "Si", "Si", "Si", "Si", "Si", "Si", "Si", "Si", "Ti", "Ti", "Ti", "Ti", "Ti", "Si", "Si", "Si", "Si", "Si", "Si", "Si", "Si", "Si", "Si", "Ti", "Ti", "Ti", "Ti", "Ti", "Si", "Si", "Si", "Si", "Si", "Si", "Si", "Si", "Si", "Si", "Zn", "Zn", "Zn", "Zn", "Zn", "Zn", "Zn", "Zn", "Cu", "Cu", "Cu", "Cu", "Cu", "Cu", "Cu", "Cu", "Zn", "Zn", "Zn", "Zn", "Zn", "Zn", "Zn", "Zn", "Cu", "Cu", "Cu", "Cu", "Cu", "Cu", "Cu", "Cu", "Zn", "Zn", "Zn", "Zn", "Zn", "Zn", "Zn", "Zn", "Cu", "Cu", "Cu", "Cu", "Cu", "Cu", "Cu", "Cu", "Zn", "Zn", "Zn", "Zn", "Zn", "Zn", "Zn", "Zn", "Cu", "Cu", "Cu", "Cu", "Cu", "Cu", "Cu", "Cu"], "positions_angstrom": [[-5.88, 4.732, 5.513], [-8.231, 8.857, 5.513], [-10.628, 4.732, 5.513], [-1.132, 4.732, 5.513], [-3.483, 8.857, 5.513], [-5.922, 7.643, 5.513], [-8.319, 3.518, 5.513], [-10.67, 7.643, 5.513], [-1.174, 7.643, 5.513], [-3.571, 3.518, 5.513], [-8.274, 6.187, 5.5], [-10.625, 10.312, 5.5], [-1.176, 2.062, 5.5], [-3.527, 6.187, 5.5], [-5.878, 10.312, 5.5], [-5.9, 6.187, 7.63], [-8.251, 10.312, 7.63], [-10.648, 6.187, 7.63], [-1.152, 6.187, 7.63], [-3.549, 2.062, 7.63], [-8.295, 7.579, 7.63], [-10.646, 11.704, 7.63], [-1.196, 3.454, 7.63], [-3.547, 7.579, 7.63], [-5.944, 3.454, 7.63], [-3.505, 4.796, 7.63], [-5.856, 8.92, 7.63], [-8.253, 4.796, 7.63], [-10.604, 8.92, 7.63], [-1.154, 0.671, 7.63], [-4.737, 4.131, 9.761], [-7.067, 8.244, 9.795], [-9.473, 4.124, 9.807], [0.013, 4.13, 9.796], [-2.316, 8.241, 9.76], [-4.678, 6.833, 9.776], [-7.078, 2.731, 9.787], [-9.421, 6.846, 9.798], [-11.774, 10.979, 9.787], [-2.324, 2.706, 9.776], [-7.124, 5.519, 9.787], [-9.478, 9.652, 9.798], [-0.022, 1.392, 9.789], [-2.375, 5.54, 9.776], [-4.729, 9.667, 9.777], [-4.769, 8.246, 11.901], [-7.086, 4.114, 11.923], [-9.449, 8.249, 11.937], [0.031, 8.259, 11.925], [-2.287, 4.126, 11.899], [-4.559, 5.487, 11.903], [-7.05, 9.66, 11.905], [-9.491, 5.538, 11.918], [-0.052, 5.549, 11.903], [-2.548, 1.324, 11.901], [-7.011, 6.826, 11.901], [-9.41, 10.96, 11.918], [-11.84, 6.841, 11.903], [-2.492, 6.885, 11.906], [-4.563, 2.798, 11.908], [-3.165, 8.263, 14.076], [-3.831, 12.37, 14.078], [-6.589, 12.377, 14.48], [-6.835, 8.246, 14.135], [-9.428, 12.371, 14.242], [-9.403, 16.499, 14.519], [-12.262, 12.349, 14.483], [-12.017, 16.504, 14.14], [-1.425, 10.343, 13.761], [-1.542, 6.124, 13.854], [-5.497, 14.483, 13.836], [-5.526, 10.26, 13.804], [-8.118, 14.399, 13.82], [-8.136, 10.345, 13.877], [-10.714, 14.401, 13.88], [-10.739, 10.346, 13.815], [-3.486, 10.312, 15.939], [-3.493, 14.436, 15.929], [-6.461, 14.443, 16.15], [-6.47, 10.311, 16.143], [-9.395, 14.453, 16.142], [-9.459, 10.289, 16.141], [-12.396, 14.432, 16.137], [-12.382, 10.299, 16.153], [-2.094, 8.229, 16.296], [-2.034, 12.381, 15.855], [-4.912, 12.374, 16.294], [-4.972, 8.261, 15.852], [-8.022, 12.357, 16.357], [-7.904, 8.267, 16.365], [-10.831, 12.389, 16.359], [-10.949, 16.47, 16.367], [-3.516, 8.24, 18.222], [-3.492, 12.365, 18.222], [-6.46, 12.365, 18.222], [-6.483, 8.24, 18.222], [-9.427, 12.365, 18.222], [-9.404, 16.49, 18.222], [-12.394, 12.365, 18.222], [-12.372, 16.49, 18.222], [-2.02, 10.303, 18.222], [-2.043, 6.178, 18.222], [-4.965, 14.428, 18.222], [-4.988, 10.303, 18.222], [-7.932, 14.428, 18.222], [-7.955, 10.303, 18.222], [-10.899, 14.428, 18.222], [-10.922, 10.303, 18.222], [-3.504, 10.303, 20.277], [-3.481, 14.428, 20.277], [-6.448, 14.428, 20.277], [-6.471, 10.303, 20.277], [-9.416, 14.428, 20.277], [-9.439, 10.303, 20.277], [-12.383, 14.428, 20.277], [-12.406, 10.303, 20.277], [-2.032, 8.24, 20.277], [-2.009, 12.365, 20.277], [-4.976, 12.365, 20.277], [-4.999, 8.24, 20.277], [-7.943, 12.365, 20.277], [-7.966, 8.24, 20.277], [-10.911, 12.365, 20.277], [-10.888, 16.49, 20.277]]}, "run_times": ["search of a film's placings with PET-MAD (124 atoms): 92 s on 16 vCPUs (AMD EPYC).", "r²SCAN+rVV10 relaxation of a slab, 5 runs (60 to 124 atoms): 45 to 1,010 s each on 16 vCPUs (AMD EPYC, Intel Xeon)."]}